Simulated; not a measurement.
{"conductor": "TiSi2 (C54)", "space_group": "Fddd", "boundary": "(101) twin boundary", "disorientation_deg": 59, "guest": "B as an interstitial", "series": ["The resistance that guests add to the (101) twin boundary of TiSi2 (C54)", "The resistance that B adds to conductors' grain boundaries"], "method": "Landauer transmission at zero bias between two semi-infinite perfect crystals, from plane-wave PAW DFT in our DFT code, in r²SCAN, PBEsol and LAK (the meta-GGA of Lebeda, Aschebrock and Kümmel), all on one structure. The junction's potential comes from a slab of 139 atoms, with about 15 Å or more of each crystal, k-points that span 38 Å or more, a Gaussian smearing of 0.1 eV and no search for lower electronic states. Each crystal's potential comes from a bulk run of its own. The plane waves fade out smoothly around 360 eV in r²SCAN, 330 eV in PBEsol and 570 eV in LAK. The conductance per area, G, is averaged over the electrons' energies at 300 K, with the atoms at rest, and is summed over 811 inequivalent k-points in r²SCAN, which the program refined. With G₁ and G₂ the perfect crystals' ballistic conductances, the specific resistance is 1/G − (1/G₁ + 1/G₂)/2, a formula that takes the arriving electrons' directions to be randomised. 1 fΩ m² is 10⁻¹⁵ Ω m². Those sizes and methods are of the cell with 2.49 guests per nm². The clean boundary has the same cutoffs, in its own repeat.", "structure_found_by": "The clean boundary is flat, ordered and at 0 K. 928 trials on interatomic potentials, ranked by the learned potential PET-MAD, proposed its forms, at the crystal's own composition. r²SCAN relaxed the best in a periodic bicrystal, whose boundaries are about 14 Å apart, and this is the lowest that ended soundly, or the simplest that ties with it. It was then set between two perfect crystals at r²SCAN's lattice, which were held at the offset of that bicrystal's grains, and r²SCAN relaxed the 19 Å between them again, in a slab with about 7 Å or more of each. At 1.24 guests per nm², a learned potential proposed the guest's sites, r²SCAN relaxed 6 of them, and the lowest sound one was taken. Each denser cell starts from that site in a smaller repeat, with no new search, so it needn't be the lowest form at its coverage, and whether it would form wasn't calculated. Every cell was relaxed as a bicrystal with guests at one of its two boundaries, whose grains could part and slide, and then between perfect crystals as the clean one was. The guests are an ordered array, and not a random one. The dilute guest had no moment over 0.1 μB, so no cell has spin.", "tests": "On 15 ordered grain boundaries in 11 conductors, 25 Å of each crystal in the slab changed the resistance by at most 0.5%. Relaxing a region about 10 Å thicker around each of those boundaries changed its resistance by at most 2%. As a second code, SIESTA with TBtrans repeated 200 of our smaller ordered boundaries in PBEsol, on the same structures and by the same formula. Of those, 95 had a guest, and 183 were drawn at random. It gave no result on 2 more. Our DFT code's whole resistance differed from SIESTA's by a median 1.3%, and by at most 20%. In seven null tests, in which the guest was the host's own atom in a shaken supercell, the resistance came within 1.5% of the clean boundary's, and our margin for a real change is twice that. Without the refined run, what the guests add in the main method moved by a median 0.2% of the clean boundary's resistance, and by at most 3%, in 51 cells of 19 cases. A null test at copper's coherent twin was then 3.6% off, so without that run the margin is 7% at a boundary that reflects under a tenth.", "lab_check": "We found no usable measurement of what a known amount of an impurity adds to a boundary's resistance. On elemental metals' clean boundaries this method missed its lab check, as in earlier studies, since real polycrystals resisted up to several times as much.", "the_dilute_site": {"about": "In r²SCAN, PBEsol and RPBE, on r²SCAN's structures, scaled to each method's lattice, at a fixed length and at 0 K. A negative energy favours the boundary over the guest's lowest such site in the bulk. In 20 tests, twice the area moved such an energy by about 0.04 eV on average (3 to 6% of the mean size), and by 0.2 eV at most. The lab check above isn't of these energies.", "sort": "an added atom", "distance_from_the_boundary's_plane_A": 3.52, "segregation_energy_eV": {"r²SCAN": 0.22, "PBEsol": 0.22, "RPBE": 0.18}}, "by_coverage": [{"guests_per_nm2": 1.24, "guests'_spacing_along_their_rows_and_between_those_A": [9.6, 8.4], "doubts": ["Some of these results are doubtful; see the notes after them."], "results": {"r²SCAN": {"specific_resistance_fOhm_m2": 1.31, "conductance_per_fOhm_m2": 0.3489, "perfect_crystal's_ballistic_conductance_per_fOhm_m2": 0.644, "percent_of_channels_reflected": 45.8, "program's_estimate_of_the_k_sum's_error_in_the_conductance_percent": 0.7}, "PBEsol": {"specific_resistance_fOhm_m2": 1.31, "conductance_per_fOhm_m2": 0.3492, "perfect_crystal's_ballistic_conductance_per_fOhm_m2": 0.643, "percent_of_channels_reflected": 45.7, "program's_estimate_of_the_k_sum's_error_in_the_conductance_percent": 0.7}, "LAK": {"specific_resistance_fOhm_m2": 1.3, "conductance_per_fOhm_m2": 0.3516, "perfect_crystal's_ballistic_conductance_per_fOhm_m2": 0.647, "percent_of_channels_reflected": 45.7, "program's_estimate_of_the_k_sum's_error_in_the_conductance_percent": 0.8}}, "clean_boundary's_specific_resistance_fOhm_m2": {"r²SCAN": 0.982, "PBEsol": 0.97, "LAK": 0.965}, "added_resistance_fOhm_m2": {"r²SCAN": 0.33, "PBEsol": 0.338, "LAK": 0.334}, "added_as_percent_of_the_clean": {"r²SCAN": 34, "PBEsol": 35, "LAK": 35}, "agreement": "All 3 methods with a value have it raise the resistance, by 34% to 35%.", "in_r²SCAN": {"guest's_neighbours_within_1.25_times_its_shortest_bonds_A": {"Si": [2.0, 2.01, 2.02, 2.03], "Ti": [2.48]}, "widening_over_the_clean_boundary_A": 0.05, "grains'_slide_from_the_start_A": 0.03, "largest_change_in_a_distance_under_3.5_A_from_the_start_A": 0.02, "guest's_Bader_charge_e": -2.36}, "notes_on_the_results": {"doubts": ["In r²SCAN and PBEsol and LAK this cell or the clean one lacks the second, refined self-consistent run, so their difference is less sure."]}}, {"guests_per_nm2": 2.49, "guests'_spacing_along_their_rows_and_between_those_A": [4.9, 8.2], "doubts": ["Some of these results are doubtful; see the notes after them."], "results": {"r²SCAN": {"specific_resistance_fOhm_m2": 1.63, "conductance_per_fOhm_m2": 0.3138, "perfect_crystal's_ballistic_conductance_per_fOhm_m2": 0.644, "percent_of_channels_reflected": 51.2, "program's_estimate_of_the_k_sum's_error_in_the_conductance_percent": 0.6}, "PBEsol": {"specific_resistance_fOhm_m2": 1.63, "conductance_per_fOhm_m2": 0.3143, "perfect_crystal's_ballistic_conductance_per_fOhm_m2": 0.643, "percent_of_channels_reflected": 51.1, "program's_estimate_of_the_k_sum's_error_in_the_conductance_percent": 0.7}, "LAK": {"specific_resistance_fOhm_m2": 1.62, "conductance_per_fOhm_m2": 0.3164, "perfect_crystal's_ballistic_conductance_per_fOhm_m2": 0.647, "percent_of_channels_reflected": 51.1, "program's_estimate_of_the_k_sum's_error_in_the_conductance_percent": 0.7}}, "clean_boundary's_specific_resistance_fOhm_m2": {"r²SCAN": 0.982, "PBEsol": 0.97, "LAK": 0.965}, "added_resistance_fOhm_m2": {"r²SCAN": 0.651, "PBEsol": 0.657, "LAK": 0.65}, "added_as_percent_of_the_clean": {"r²SCAN": 66, "PBEsol": 68, "LAK": 67}, "agreement": "All 3 methods with a value have it raise the resistance, by 66% to 68%.", "in_r²SCAN": {"guest's_neighbours_within_1.25_times_its_shortest_bonds_A": {"Si": [2.0, 2.01, 2.01, 2.01], "Ti": [2.47, 2.48, 2.51]}, "widening_over_the_clean_boundary_A": 0.12, "grains'_slide_from_the_start_A": 0.15, "largest_change_in_a_distance_under_3.5_A_from_the_start_A": 0.22, "guest's_Bader_charge_e": -2.39}, "notes_on_the_results": {"doubts": ["In r²SCAN and PBEsol and LAK this cell or the clean one lacks the second, refined self-consistent run, so their difference is less sure."]}}], "the_boundary": {"about": "In r²SCAN, for the clean boundary in the periodic bicrystal. A bond joins unlike atoms within 3.47 Å. An atom is disturbed if its neighbours lie, as a root mean square, over a tenth of the shortest bond from their places in either grain.", "lattice_constants_A": [4.779, 8.228, 8.521], "energy_J_m2": 0.306, "excess_volume_A3_per_A2": -0.12, "repeat's_area_A2": 40.2, "the_boundary's_plane_is": "a mirror", "disturbed_atoms_per_nm2": 14.9, "net_bonds_missing_per_nm2": 0.0, "shortest_distances_A": {"bicrystal": {"Si–Si": 2.5, "Si–Ti": 2.52, "Ti–Ti": 3.14}, "bulk": {"Si–Si": 2.52, "Si–Ti": 2.55, "Ti–Ti": 3.19}}}, "structure_at_2.49_guests_per_nm2": {"guest's_place_among_the_atoms_between_counted_from_0": 18, "repeat_in_the_plane_A": [[8.228, 0.0, 0.0], [0.0, 4.885, 0.0]], "lower_crystal": {"fills_the_heights_below_A": 5.137, "vectors_A": [[0.0, 4.885, 0.0], [-8.228, 0.0, 0.0], [4.114, -1.1688, 2.0841]], "atoms_A": [["Ti", 9.267, 1.911, 10.347], ["Ti", 7.21, 0.637, 8.263], ["Si", 3.816, -0.637, 6.179], ["Si", 6.49, -0.637, 6.179], ["Si", 4.433, 0.637, 8.263], ["Si", 9.987, 0.637, 8.263]]}, "atoms_between_A": [["Ti", 1.043, 4.249, 6.178], ["Ti", 3.096, 1.797, 6.18], ["Si", 0.324, 1.806, 6.153], ["Si", 5.873, 1.823, 6.181], ["Si", 3.811, 4.235, 6.152], ["Si", 6.487, 4.259, 6.175], ["Si", 4.449, 0.624, 8.204], ["Si", 7.962, 3.094, 8.233], ["Si", 2.374, 3.104, 8.244], ["Si", 1.755, 0.65, 8.258], ["Ti", 7.221, 0.644, 8.254], ["Ti", 5.153, 3.075, 8.314], ["Si", 3.661, 1.803, 10.182], ["Si", 5.927, 4.618, 10.251], ["Si", 6.689, 1.954, 10.307], ["Si", 0.304, 4.369, 10.344], ["Ti", 1.05, 1.934, 10.358], ["Ti", 3.122, 4.308, 10.379], ["B", 5.091, 2.953, 11.01], ["Ti", 5.152, 0.886, 12.429], ["Si", 2.337, 0.772, 12.45], ["Si", 1.707, 3.219, 12.454], ["Ti", 7.094, 3.245, 12.452], ["Si", 7.924, 0.794, 12.454], ["Si", 4.247, 3.345, 12.783], ["Si", 6.473, 4.68, 14.505], ["Ti", 0.958, 4.536, 14.515], ["Si", 0.286, 2.097, 14.523], ["Si", 5.737, 2.21, 14.548], ["Ti", 2.974, 2.105, 14.558], ["Si", 3.602, 4.583, 14.705], ["Ti", 7.07, 3.263, 16.553], ["Ti", 5.058, 0.814, 16.579], ["Si", 7.838, 0.818, 16.584], ["Si", 1.641, 3.288, 16.622], ["Si", 2.226, 0.85, 16.648], ["Si", 4.316, 3.25, 16.657], ["Si", 6.365, 2.01, 18.677], ["Si", 5.759, 4.451, 18.687], ["Ti", 0.916, 1.992, 18.691], ["Si", 0.19, 4.431, 18.699], ["Ti", 2.972, 4.43, 18.698], ["Si", 3.69, 1.984, 18.72], ["Ti", 7.088, 0.721, 20.761], ["Ti", 5.035, 3.161, 20.763], ["Si", 7.81, 3.162, 20.776], ["Si", 1.638, 0.714, 20.773], ["Si", 4.314, 0.715, 20.782], ["Si", 2.253, 3.157, 20.777], ["Ti", 2.977, 1.882, 22.858], ["Ti", 0.913, 4.326, 22.857], ["Si", 3.689, 4.324, 22.861], ["Si", 6.37, 4.333, 22.852], ["Si", 0.201, 1.883, 22.86], ["Si", 5.749, 1.891, 22.853]], "upper_crystal": {"fills_the_heights_above_A": 23.896, "vectors_A": [[0.0, -4.885, 0.0], [8.228, 0.0, 0.0], [-4.114, 1.1688, 2.0841]], "atoms_A": [["Ti", 2.974, 1.886, 22.854], ["Ti", 5.031, 3.16, 20.77], ["Si", 8.425, 4.434, 18.686], ["Si", 5.751, 4.434, 18.686], ["Si", 7.808, 3.16, 20.77], ["Si", 2.254, 3.16, 20.77]]}}, "notes_on_the_results": {"doubts": ["In r²SCAN the guest hardly binds to this boundary, if at all, so it wouldn't gather there. Its site lies 3.5 Å from the plane, inside a grain."]}, "run_times": ["r²SCAN relaxation between two leads, in our DFT code (90 atoms): 9 s on one H200.", "r²SCAN relaxation of a bicrystal and its third vector, in our DFT code, 4 runs (84 to 169 atoms): 26 to 393 s each on 32 vCPUs (AMD EPYC, AMD EPYC 9755, Intel Xeon).", "r²SCAN relaxation between two leads, in our DFT code, 2 runs (91 to 181 atoms): 88 to 163 s each on 32 vCPUs (AMD EPYC 9755).", "r²SCAN transmission in our DFT code, 2 runs (139 to 277 atoms): 91 to 195 s each on one H100.", "PBEsol transmission in our DFT code, 2 runs (139 to 277 atoms): 83 to 208 s each on one H100.", "LAK transmission in our DFT code, 3 runs (138 to 277 atoms): 87 to 298 s each on one H100.", "r²SCAN transmission in our DFT code (138 atoms): 451 s on 32 vCPUs (AMD EPYC).", "PBEsol transmission in our DFT code (138 atoms): 385 s on 32 vCPUs (AMD EPYC)."]}